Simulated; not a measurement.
{"formula": "CoPa2ZrS5", "space_group": "Cmc2_1", "property": "electric field gradients and quadrupole couplings", "method": {"name": "r²SCAN", "program": "dft", "known_error": "In our tests on 74 crystals, none a known magnet or with a U, 83 quadrupole couplings lay typically 10% from the measured ones, but small ones can be far off, and in four salts with nearly degenerate d orbitals Fe's Mössbauer splittings were mostly 1.6 to 3 times too large."}, "notes": ["The gradients are for atoms at rest. Vzz is the tensor's principal value of largest size. A coupling is the size of eQVzz/h, for the isotope's tabulated quadrupole moment Q (Stone, IAEA, INDC(NDS)-0833, 2021). A site's number counts its element's sites in the structure's order.", "Spin–orbit coupling is left out, which can move the gradients at and beside Pa. In our tests it moved some heavy elements' by next to nothing, and Bi's in Bi₂Se₃ by over half.", "The gradients are those of the magnetic state, whose order, uneven filling of the orbitals or slight distortion can give a site a gradient or an asymmetry that the structure's symmetry forbids. Where it makes a site's atoms differ, the largest is given. An NQR line leaves out the hyperfine field of that order, which would split it.", "The remaining notes are on the crystal's structure and ground state.", "Few compounds of Pa have been made, so a missing competing phase is likelier than usual.", "A partly filled 5f shell has several states in r²SCAN, and a calculation can end in one that is up to 0.1 eV per atom above the lowest, with another gap and another ranking of the magnetic orders. In our tests, r²SCAN's volumes for metals with moments on uranium, plutonium or americium ran from 6% too small to 15% too large.", "The ground state's moments on protactinium are the spins alone, without the orbital moments that spin–orbit coupling brings. The real moments on protactinium, and their order, may be quite different, and in many such metals they vanish.", "DFT can miss strong correlation in the 5f bands of protactinium, so the real states at the Fermi level may be quite different.", "r²SCAN can give a metal moments that are too large, or that the real one lacks, and can choose the wrong order.", "r²SCAN puts the magnetic metals Cr, Fe and Co too low in energy beside many of their compounds, so this crystal's energy above the hull may be too high."], "caution": "Some of these results are doubtful; see the notes after them.", "structure": {"cell": {"a": 3.638, "b": 16, "c": 11.545}, "sites": [["Co", "4a", 0, 0.0582, 0], ["Pa", "4a", 0, 0.3809, 0.2858], ["Pa", "4a", 0, 0.3914, 0.9316], ["Zr", "4a", 0, 0.3279, 0.6026], ["S", "4a", 0, 0.0037, 0.3352], ["S", "4a", 0, 0.1612, 0.605], ["S", "4a", 0, 0.1881, 0.9468], ["S", "4a", 0, 0.1948, 0.2679], ["S", "4a", 0, 0.4859, 0.5986]], "relaxed_in": "r²SCAN", "starting_structure": "a calculated one from the Alexandria database"}, "values": {"sites": {"Co": {"Vzz_1e21_V_per_m2": 3.66, "asymmetry": 0.15, "Vzz_axis": "towards a neighbouring S", "isotope": "59Co", "quadrupole_coupling_size_MHz": 37.2, "highest_NQR_line_MHz": 7.95}, "Pa1": {"Vzz_1e21_V_per_m2": null}, "Pa2": {"Vzz_1e21_V_per_m2": null}, "Zr": {"Vzz_1e21_V_per_m2": 2.73, "asymmetry": 0.02, "isotope": "91Zr", "quadrupole_coupling_size_MHz": 11.6, "highest_NQR_line_MHz": 3.48}, "S1": {"Vzz_1e21_V_per_m2": 1.96, "asymmetry": 0.18, "isotope": "33S", "quadrupole_coupling_size_MHz": 3.3, "highest_NQR_line_MHz": 1.66}, "S2": {"Vzz_1e21_V_per_m2": -1.14, "asymmetry": 0.88, "isotope": "33S", "quadrupole_coupling_size_MHz": 1.92, "highest_NQR_line_MHz": 1.08}, "S3": {"Vzz_1e21_V_per_m2": 3.17, "asymmetry": 0.01, "isotope": "33S", "quadrupole_coupling_size_MHz": 5.32, "highest_NQR_line_MHz": 2.66}, "S4": {"Vzz_1e21_V_per_m2": -1.8, "asymmetry": 0.3, "isotope": "33S", "quadrupole_coupling_size_MHz": 3.03, "highest_NQR_line_MHz": 1.54}, "S5": {"Vzz_1e21_V_per_m2": -2.92, "asymmetry": 0.57, "isotope": "33S", "quadrupole_coupling_size_MHz": 4.91, "highest_NQR_line_MHz": 2.58}}}, "ground_state": {"method": "r²SCAN", "program": "dft", "energy_above_hull_meV_per_atom": 59, "magnetic_order": "antiferromagnetic", "kind_of_order_is_decided_in_this_method": false}, "notes_on_the_results": {"notes": ["In 10²¹ V/m², Vzz comes out as −18.3 (asymmetry 0.38) at Pa1 and −26.5 (asymmetry 0.70) at Pa2. That isn't given as a value, since the f shell may be partly filled, and this calculation can't be relied on for which of its orbitals are filled.", "By Löwdin's projections, Co's d orbitals hold 8.01 electrons, and dxy + dx²−y² − (dxz + dyz)/2 − dz² is +0.10, with z along the axis of Vzz. These counts move charge from anions to cations, so they compare only between sites with like neighbours, and to about 0.03 electron. A positive imbalance makes Vzz more positive, but uneven p orbitals, which aren't counted, often outweigh it.", "At Zr, S1, S2, S3, S4 and S5, a coarser mesh of k-points may change the gradient by up to a quarter, or by 0.04 × 10²¹ V/m² where it is small.", "Where the asymmetry is near 1, Vzz's sign and axis say little.", "The remaining notes are on the crystal's structure and ground state.", "The magnetic order is undecided, since the lowest states are too close to rank with confidence."]}, "run_times": {"this_property": ["r²SCAN single point with electric field gradients, 2 runs (18 atoms, spin-polarised): 7.3 min (375 k-points) and 14 min (640 k-points) on 16 vCPUs (Intel Xeon).", "r²SCAN single point (18 atoms, 375 k-points, spin-polarised): 11 min on 16 vCPUs (Intel Xeon).", "Together these used 8.7 vCPU-hours."]}}